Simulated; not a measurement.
{"series": "OH on the dangling bonds in a stack of HfO₂/SiO₂ on Si₀.₇₅Ge₀.₂₅(001)", "what_changes": "the site", "about": "These values are gathered from the members' own records, and the series may have further members that aren't given here. A pair of members is compared in the methods that have both. The methods disagree on it if two put it in opposite orders, each by more than any stated margin, and it's otherwise too close to tell if one is within that margin. Signs are counted likewise. A percentage is null where the mean size is within the margin. Agreement between methods doesn't show that they're right.", "quantities": [{"quantity": "the binding energy against the free atoms or radicals, in eV, with the Fermi level at mid-gap in Si₀.₇₅Ge₀.₂₅", "methods_and_checks": ["Plane-wave PAW DFT, with waves that fade out about a cutoff of 510 eV and end at 561, the one k-point (¼, ¼, ¼) and 0.01 eV of Gaussian smearing. The meta-GGA r²SCAN and the screened hybrid HSE06 each relaxed all the atoms, at a fixed lattice. The learned potential PET-MAD proposed the forms. Each defect is in its lowest held charge, and a group such as OH is whole unless a note says otherwise. A layer's band edges are calculated apart, in the same functional on a k-mesh, and lined up by the potential at its inner atoms. They are the bulk material's, and lack a thin layer's confinement, though a monolayer's are those of the lone sheet. A crystal's have r²SCAN's shift from spin–orbit coupling, which nothing else has, and a glass's lie in the tails of its bands. Against 10 measured activation energies of H₂'s reaction with dangling bonds and of the H's loss, with zero-point terms, HSE06 was 0.35 eV off on average (16% of their size). That missed our marks, but beat predicting no change between like cases. The others' mean misses were: HISS 0.36 eV (17%), r²SCAN 0.39 eV (18%). At the Si and Ge of a channel, its barriers counted from H₂ in the gas were on average 0.33 eV too low (21%), and its energies to free an H atom 0.48 eV too high (18%). Some of the measured barriers count from H₂ dissolved in the oxide, which could move that first error by 0.1 eV (6%) either way. Those are all in Si, SiGe, SiC or SiO₂, and no other material's, passivant's or step's energy was checked. r²SCAN's anharmonic X–H stretches were on average 2.6% from 12 measured ones, some of them on free surfaces. That failed our check, as it did no better between like cases than predicting no change. Against 10 measured levels of dangling bonds at Si and SiC under SiO₂, HSE06 was 0.58 eV off on average (28% of the gap). That failed our check, as it did no better between like cases than predicting no change. On Si its +1/0 levels were on average 0.31 eV too low (28%), and its 0/−1 levels 0.13 eV too high (12%). On SiC those of a C adatom over a second-layer C, which may not be the measured centre, were 2.01 eV too high (62%). Against 46 measured levels of main-group defects in bulk crystals, placed in the middle of such stacks' channels, HSE06 gave a value for 43, and was 0.13 eV off on average (7% of the gap). That missed our marks, but beat predicting no change between like cases. Against 24 measured levels of transition metals placed likewise, HSE06 was 0.18 eV off on average (13% of the gap). That passed our check. Against 9 measured levels in insulators, which are less surely assigned, HSE06 gave a value for 7, and was 0.54 eV off on average (8% of the insulator's calculated gap), mostly too low. That missed our marks, but beat predicting no change between like cases. Against 36 measured valence offsets at insulators, HSE06 was 0.73 eV off on average (36% of their size), mostly too low. That missed our marks, but beat predicting no change between like cases. HSE06's isotropic hyperfine couplings were a median of 22% from 9 measured ones. That missed our marks, but beat predicting no change between like cases. For HfO₂/SiO₂ on Si₀.₇₅Ge₀.₂₅(001), the HSE06 barrier for holes from amorphous HfO₂ into amorphous SiO₂, as a mean over its interfaces, is 0.54 eV (53%) under the median of 2 laboratories' measurements. "], "members": [{"member": "a dangling bond on Si, backed by one Ge, one O and one Si, at H102, 0.6 Å into the Si₀.₇₅Ge₀.₂₅ from interface 1, the upper (001) face of Si₀.₇₅Ge₀.₂₅ under SiO₂", "note": "The stack was built round an H atom at this site, so a larger passivant may have less room than one that was there as the insulator grew.", "HSE06": 4.81, "HISS": 4.92, "r²SCAN": 4.94}, {"member": "a dangling bond on Si, backed by two Ge and one O, at H114, 0.4 Å into the Si₀.₇₅Ge₀.₂₅ from interface 4, the lower (001) face of Si₀.₇₅Ge₀.₂₅ under SiO₂", "note": "The stack was built round an H atom at this site, so a larger passivant may have less room than one that was there as the insulator grew.", "HSE06": 5.2, "HISS": 5.29, "r²SCAN": 5.29}, {"member": "a dangling bond on Si, backed by two Ge and one Si, at H116, 0.6 Å into the Si₀.₇₅Ge₀.₂₅ from interface 4, the lower (001) face of Si₀.₇₅Ge₀.₂₅ under SiO₂", "note": "The stack was built round an H atom at this site, so a larger passivant may have less room than one that was there as the insulator grew.", "HSE06": 4.2, "HISS": 4.31, "r²SCAN": 4.32}, {"member": "a dangling bond on Si, backed by two Si and one Ge, at H104, 0.5 Å into the Si₀.₇₅Ge₀.₂₅ from interface 1, the upper (001) face of Si₀.₇₅Ge₀.₂₅ under SiO₂", "note": "The stack was built round an H atom at this site, so a larger passivant may have less room than one that was there as the insulator grew.", "HSE06": 4.68, "HISS": 4.74, "r²SCAN": 4.74}], "agreement": {"margin": 0.05, "all methods": {"on_each_member's_sign": {"agree": 4, "disagree": 0}, "on_each_pair's_order": {"agree": 6, "disagree": 0}}, "HISS against HSE06": {"on_each_member's_sign": {"agree": 4, "disagree": 0}, "on_each_pair's_order": {"agree": 6, "disagree": 0}, "mean_difference": 0.0925, "mean_absolute_difference_as_percent_of_the_mean_size": 2.0, "mean_absolute_difference_in_changes_between_members_as_percent_of_their_mean_size": 5.4}, "r²SCAN against HSE06": {"on_each_member's_sign": {"agree": 4, "disagree": 0}, "on_each_pair's_order": {"agree": 6, "disagree": 0}, "mean_difference": 0.1, "mean_absolute_difference_as_percent_of_the_mean_size": 2.1, "mean_absolute_difference_in_changes_between_members_as_percent_of_their_mean_size": 7.7}}}, {"quantity": "the energy that passivation takes up, in eV, with atoms exchanged with their elements and the Fermi level at mid-gap in Si₀.₇₅Ge₀.₂₅", "methods_and_checks": ["Plane-wave PAW DFT, with waves that fade out about a cutoff of 510 eV and end at 561, the one k-point (¼, ¼, ¼) and 0.01 eV of Gaussian smearing. The meta-GGA r²SCAN and the screened hybrid HSE06 each relaxed all the atoms, at a fixed lattice. The learned potential PET-MAD proposed the forms. Each defect is in its lowest held charge, and a group such as OH is whole unless a note says otherwise. A layer's band edges are calculated apart, in the same functional on a k-mesh, and lined up by the potential at its inner atoms. They are the bulk material's, and lack a thin layer's confinement, though a monolayer's are those of the lone sheet. A crystal's have r²SCAN's shift from spin–orbit coupling, which nothing else has, and a glass's lie in the tails of its bands. Against 10 measured activation energies of H₂'s reaction with dangling bonds and of the H's loss, with zero-point terms, HSE06 was 0.35 eV off on average (16% of their size). That missed our marks, but beat predicting no change between like cases. The others' mean misses were: HISS 0.36 eV (17%), r²SCAN 0.39 eV (18%). At the Si and Ge of a channel, its barriers counted from H₂ in the gas were on average 0.33 eV too low (21%), and its energies to free an H atom 0.48 eV too high (18%). Some of the measured barriers count from H₂ dissolved in the oxide, which could move that first error by 0.1 eV (6%) either way. Those are all in Si, SiGe, SiC or SiO₂, and no other material's, passivant's or step's energy was checked. r²SCAN's anharmonic X–H stretches were on average 2.6% from 12 measured ones, some of them on free surfaces. That failed our check, as it did no better between like cases than predicting no change. Against 10 measured levels of dangling bonds at Si and SiC under SiO₂, HSE06 was 0.58 eV off on average (28% of the gap). That failed our check, as it did no better between like cases than predicting no change. On Si its +1/0 levels were on average 0.31 eV too low (28%), and its 0/−1 levels 0.13 eV too high (12%). On SiC those of a C adatom over a second-layer C, which may not be the measured centre, were 2.01 eV too high (62%). Against 46 measured levels of main-group defects in bulk crystals, placed in the middle of such stacks' channels, HSE06 gave a value for 43, and was 0.13 eV off on average (7% of the gap). That missed our marks, but beat predicting no change between like cases. Against 24 measured levels of transition metals placed likewise, HSE06 was 0.18 eV off on average (13% of the gap). That passed our check. Against 9 measured levels in insulators, which are less surely assigned, HSE06 gave a value for 7, and was 0.54 eV off on average (8% of the insulator's calculated gap), mostly too low. That missed our marks, but beat predicting no change between like cases. Against 36 measured valence offsets at insulators, HSE06 was 0.73 eV off on average (36% of their size), mostly too low. That missed our marks, but beat predicting no change between like cases. HSE06's isotropic hyperfine couplings were a median of 22% from 9 measured ones. That missed our marks, but beat predicting no change between like cases. For HfO₂/SiO₂ on Si₀.₇₅Ge₀.₂₅(001), the HSE06 barrier for holes from amorphous HfO₂ into amorphous SiO₂, as a mean over its interfaces, is 0.54 eV (53%) under the median of 2 laboratories' measurements. "], "members": [{"member": "a dangling bond on Si, backed by one Ge, one O and one Si, at H102, 0.6 Å into the Si₀.₇₅Ge₀.₂₅ from interface 1, the upper (001) face of Si₀.₇₅Ge₀.₂₅ under SiO₂", "note": "The stack was built round an H atom at this site, so a larger passivant may have less room than one that was there as the insulator grew.", "HSE06": -4.42, "HISS": -4.7, "r²SCAN": -4.49}, {"member": "a dangling bond on Si, backed by two Ge and one O, at H114, 0.4 Å into the Si₀.₇₅Ge₀.₂₅ from interface 4, the lower (001) face of Si₀.₇₅Ge₀.₂₅ under SiO₂", "note": "The stack was built round an H atom at this site, so a larger passivant may have less room than one that was there as the insulator grew.", "HSE06": -4.81, "HISS": -5.06, "r²SCAN": -4.84}, {"member": "a dangling bond on Si, backed by two Ge and one Si, at H116, 0.6 Å into the Si₀.₇₅Ge₀.₂₅ from interface 4, the lower (001) face of Si₀.₇₅Ge₀.₂₅ under SiO₂", "note": "The stack was built round an H atom at this site, so a larger passivant may have less room than one that was there as the insulator grew.", "HSE06": -3.81, "HISS": -4.08, "r²SCAN": -3.87}, {"member": "a dangling bond on Si, backed by two Si and one Ge, at H104, 0.5 Å into the Si₀.₇₅Ge₀.₂₅ from interface 1, the upper (001) face of Si₀.₇₅Ge₀.₂₅ under SiO₂", "note": "The stack was built round an H atom at this site, so a larger passivant may have less room than one that was there as the insulator grew.", "HSE06": -4.29, "HISS": -4.51, "r²SCAN": -4.29}], "agreement": {"margin": 0.05, "all methods": {"on_each_member's_sign": {"agree": 4, "disagree": 0}, "on_each_pair's_order": {"agree": 6, "disagree": 0}}, "HISS against HSE06": {"on_each_member's_sign": {"agree": 4, "disagree": 0}, "on_each_pair's_order": {"agree": 6, "disagree": 0}, "mean_difference": -0.255, "mean_absolute_difference_as_percent_of_the_mean_size": 5.9, "mean_absolute_difference_in_changes_between_members_as_percent_of_their_mean_size": 6.4}, "r²SCAN against HSE06": {"on_each_member's_sign": {"agree": 4, "disagree": 0}, "on_each_pair's_order": {"agree": 6, "disagree": 0}, "mean_difference": -0.04, "mean_absolute_difference_as_percent_of_the_mean_size": 0.9, "mean_absolute_difference_in_changes_between_members_as_percent_of_their_mean_size": 7.7}}}]}